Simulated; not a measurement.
{"formula": "C16H16CuN4O8", "space_group": "P-1", "property": "magnetic ordering temperature, exchange couplings and magnons", "method": {"name": "r²SCAN+rVV10 fit to collinear orders' energies, with a classical Monte Carlo", "program": "The DFT code and UppASD 6.0.2", "known_error": "Our tests had too few crystals with such spins to give its error."}, "notes": ["These values belong to the calculated collinear order, which may well not be the real one, and another order would have others.", "The couplings are from the energies of collinear orders, with the relaxed crystal held. 14 runs were made, in cells of up to 90 atoms. The k-meshes have 24 to 36 points.", "This fit gave KCuF₃ five times its measured temperature, so with spins on Cu its temperatures may be far too high.", "The model leaves out anisotropy, which can hold a collinear order against a small gain.", "The Curie–Weiss temperature is much rougher than an ordering temperature, and can have the wrong sign where couplings compete.", "A coupling's neighbours are the number of such pairs that an atom of its first site has, on average.", "With the same couplings, quantum spins S would have mean-field and Curie–Weiss temperatures (S + 1)/S times as large as these classical ones.", "The remaining notes are on the crystal's structure and ground state.", "r²SCAN binds monovalent Cu in oxides too weakly against divalent Cu and the metal, by about 0.1 eV for each Cu atom in our test against measurement. So it makes Cu₂O unstable against CuO and Cu, though the real one is stable.", "Without a U, the gap in r²SCAN+rVV10 of a compound with moments on an open d shell can be several times too narrow.", "r²SCAN+rVV10 can choose the wrong magnetic order, or give one to a crystal that really has none."], "caution": "Some of these results are doubtful; see the notes after them.", "structure": {"cell": {"a": 6.96, "b": 7.641, "c": 8.053, "alpha": 108.88, "beta": 90.78, "gamma": 93.39}, "sites": [["N", "2i", 0.0534, 0.1751, 0.8724], ["N", "2i", 0.3349, 0.46, 0.246], ["H", "2i", -0.0027, 0.2673, 0.4963], ["H", "2i", 0.0996, 0.9656, 0.3558], ["H", "2i", 0.2118, 0.5469, 0.6658], ["H", "2i", 0.3159, 0.5813, 0.9693], ["H", "2i", 0.3699, 0.8389, 0.8163], ["H", "2i", 0.3758, 0.4534, 0.3648], ["H", "2i", 0.385, 0.879, 0.023], ["H", "2i", 0.3776, 0.5793, 0.2187], ["Cu", "1a", 0, 0, 0], ["C", "2i", 0.0059, 0.8436, 0.2906], ["C", "2i", 0.0482, 0.287, 0.6293], ["C", "2i", 0.1672, 0.3243, 0.9639], ["C", "2i", 0.1663, 0.4412, 0.7228], ["C", "2i", 0.2186, 0.3249, 0.1439], ["C", "2i", 0.2265, 0.4605, 0.8934], ["C", "2i", 0.47, 0.8874, 0.544], ["C", "2i", 0.4786, 0.9131, 0.3707], ["O", "2i", 0.1477, 0.1949, 0.193], ["O", "2i", 0.3025, 0.8856, 0.9267], ["O", "2i", 0.433, 0.7515, 0.5952], ["O", "2i", 0.4496, 0.8069, 0.2162]], "relaxed_in": "r²SCAN+rVV10", "starting_structure": "a measured one from the Crystallography Open Database"}, "values": {"curie_temperature_K": null, "mean_field_temperature_K": null, "curie_weiss_temperature_K": -0.22, "model_keeps_the_order": false, "magnon_bandwidth_meV": null, "mean_spins_with_what_they_induce_μB": {"Cu": 1.0}, "chief_couplings": [{"pair": "Cu–Cu", "distance_Å": 7.64, "neighbours": 2, "J_meV": 0.0}, {"pair": "Cu–Cu", "distance_Å": 8.05, "neighbours": 2, "J_meV": -0.03}, {"pair": "Cu–Cu", "distance_Å": 9.13, "neighbours": 2, "J_meV": 0.0}]}, "ground_state": {"method": "r²SCAN+rVV10", "program": "dft", "energy_above_hull_meV_per_atom": 219, "magnetic_order": "ferromagnetic", "kind_of_order_is_decided_in_this_method": false}, "notes_on_the_results": {"notes": ["They are fitted to E = −Σ J e·e over pairs of unit vectors, so a positive J favours parallel spins. There are 4 couplings, out to 9.1 Å, which take in those of longer bonds. Of the couplings, 1 is too small to tell from none, and taken as none. The fit misses the energies by 0.00 meV per spin, where those energies span 0.06 meV per spin. One of the orders lies 0.06 meV per spin below the calculated order.", "All of one atom's couplings add up to: Cu −0.06 meV.", "Cooled in UppASD, the model ends in a spiral or canted state, 0.06 meV per spin below this order. In that state the Cu–Cu pairs at 7.64 Å that are parallel in this order have a mean cosine of −1.00, and the Cu–Cu pairs at 8.05 Å that are parallel in this order have a mean cosine of −1.00.", "In a classical Monte Carlo (UppASD) the cooled state orders at 0.04 K, against 0.20 K in mean field. Since that state isn't the collinear order that was calculated, neither of its temperatures is given as a value. In one direction its order has next to no stiffness, since its layers or chains are hardly coupled or since couplings cancel, and a lone layer or chain of such spins never quite orders. So the Monte Carlo's figure is only an estimate: the temperature at which the order spreads across the finite sample that was simulated, or across one of its layers. Whether and where the real crystal orders would depend on its anisotropy and on quantum fluctuations, which are left out.", "The remaining notes are on the crystal's structure and ground state.", "The magnetic order is undecided, since the lowest states are too close to rank with confidence."]}, "run_times": {"this_property": ["r²SCAN+rVV10 single point, 14 runs (90 atoms, spin-polarised): from 22 s (24 k-points) to 61 s (30 k-points) on 16 vCPUs (AMD EPYC), summing to 7.2 min.", "UppASD, classical Heisenberg Monte Carlo temperature scan with the model's ground state (1 spin and 3 couplings per cell, supercells of some thousands of spins): 34 s on 16 vCPUs (AMD EPYC).", "Together these used 2.1 vCPU-hours."]}}